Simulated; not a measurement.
{"formula": "Mg4Te3S", "space_group": "Pmn2_1", "property": "point defect", "of": {"defect": "Al on Mg's site", "site": ["Mg", "2a", 0, 0.8259, 0.4546]}, "method": {"name": "HSE06 supercell at one k-point, with the atoms held where r²SCAN+rVV10 left them after a search in PBEsol, and corrected for its size", "program": "VASP 6.6.1, with our DFT code for the band gap and the permittivities, and pydefect 0.10.1 for the correction", "known_error": "Twenty donors' levels were 0.13 eV from measured ones on average, but the eight deeper than 0.1 eV were 0.3 off and the worst 1.2."}, "notes": ["Charges from +1 to −3 were calculated, in a supercell of 48 atoms whose images lie 10.5 Å apart. There, at one mean-value k-point, away from Γ, VASP relaxed 22 defect structures with PBEsol, and then, with r²SCAN+rVV10, the best at each charge that the defect held. A relaxation stops, often at its first step in the second functional, once it is predicted to gain under 4 meV more in the first or 8 meV in the second, and that gain is counted. One that runs out of steps may have up to 50 meV left. The size correction (after Kumagai and Oba) uses a static permittivity of 7.1 to 7.6 by axis. Of three sites it is on the one that is lowest at a charge of +1, by 0.07 and 0.14 eV in PBEsol. Its other charges were started only there, and on another site its levels may differ.", "Only the nearest neighbours are listed, so longer bonds may be left out.", "The remaining notes are on the crystal's structure and ground state.", "The gap in r²SCAN+rVV10 is typically 20 to 30% too narrow, by our tests.", "With spin–orbit coupling a gap in r²SCAN+rVV10 is usually too narrow, so it needn't be nearer the real one than the gap without."], "caution": "Some of these results are doubtful; see the notes after them.", "values": {"host_band_gap_eV": 3.34, "stable_charges": null, "transition_levels": [{"charges": "+1/-1", "above_valence_band_eV": null, "below_conduction_band_eV": null}]}, "structure": {"cell": {"a": 8.837, "b": 7.648, "c": 7.172}, "sites": [["Mg", "2a", 0, 0.1335, 0], ["Mg", "2a", 0, 0.8259, 0.4546], ["Mg", "4b", 0.2308, 0.6783, 0.0009], ["Te", "2a", 0, 0.1581, 0.6114], ["Te", "4b", 0.2481, 0.3301, 0.1127], ["S", "2a", 0, 0.8285, 0.1112]], "relaxed_in": "r²SCAN+rVV10", "starting_structure": "a calculated one from the Alexandria database"}, "ground_state": {"method": "r²SCAN+rVV10", "program": "our DFT code", "energy_above_hull_meV_per_atom": 28, "magnetic_order": "none"}, "notes_on_the_results": {"notes": ["VASP then ran HSE06 on four of the defect's structures and on the perfect cell, with the atoms held. Those are the states that were stable in r²SCAN or might become so, and the hybrid hasn't tested any other charge. The valence-band top is the perfect cell's highest level, moved by r²SCAN's step from its k-point to the true top, and the gap of 3.3 eV is HSE06's by our DFT code. These values leave out spin–orbit coupling, which narrows the ground state's gap by 0.18 eV.", "As the Fermi level rises through the gap, the defect's charge seems to go from +1 to −1. (+1/−1) isn't settled: at a charge of 0, the study in r²SCAN, with self-interaction taken out, traps its electron, and the hybrid binds it less than that study does, and by under 0.6 eV if at all, on a structure from that study. Whatever that state's energy, the charges +1 and −1 cross 2.88 eV above the valence-band top and 0.46 eV below the conduction-band bottom, so the donor level is at least that deep. The charge of −1 may not be stable at all, since the state at a charge of 0 may lie lower.", "Counting from the valence-band top, the study from r²SCAN+rVV10's energies, in the same gap, has (+1/0) at 2.68 eV; (0/−1) unsettled at 3.09 eV. That study's energy at a charge of 0 isn't plain r²SCAN's, whose self-interaction tends to spread a carrier. The trapped electron's energy is taken from its orbital, as calculated in the same structure without that carrier. Not all of that study's levels are settled.", "At a charge of +1, it has 1 S at 2.32 Å and 3 Te at 2.63 Å, where Mg had 1 S at 2.46 Å and 3 Te at 2.77 Å. At a charge of −1, it has 1 S at 2.41 Å, 2 Te at 2.79 Å and 2 Mg at 2.92 Å, where Mg had 1 S at 2.46 Å and 3 Te at 2.77 Å (of which 1 Te is now 4.25 Å away), and lies 1.7 Å off the site.", "With self-interaction taken out, the study in r²SCAN traps an electron 0.65 eV from the conduction-band bottom, at a charge of 0. Methods can differ by half an eV or more on such a carrier, even on one structure.", "These further numbers aren't settled. A state at a charge of 0 isn't counted, since a carrier is bound less than in r²SCAN with its self-interaction taken out. If it is counted, then by HSE06's own states, at +1, 0 and −1, the metastable (+1/0) lies 0.21 eV below the conduction-band bottom.", "HSE06 often makes so wide a gap too narrow, by a few tenths of an eV or, in the widest, by over 2 eV, so levels may lie further from one edge or both than is given, and one just inside the true gap may be missed.", "The remaining notes are on the crystal's structure and ground state.", "Learned potentials relaxed some other structures of this formula and put them higher, and DFT didn't calculate them, so one may still be lower."]}, "run_times": {"this_property": ["Our DFT code, r²SCAN single point, 2 runs (16 atoms): 15 s (24 k-points) and 38 s (96 k-points) on 4 vCPUs (AMD EPYC).", "Our DFT code, r²SCAN single point with band energies (16 atoms, 24 k-points, bands at 57 k-points): 16 s on 16 vCPUs (AMD EPYC).", "Our DFT code, r²SCAN single point with band energies, 2 runs (16 atoms): 25 s (24 k-points, bands at 11 k-points) and 28 s (54 k-points, bands at 4 k-points) on 4 vCPUs (AMD EPYC).", "Our DFT code, HSE06 single point with band energies (16 atoms, 3×3×3 k-mesh, bands at 3 k-points): 2.4 min on 16 vCPUs (AMD EPYC).", "Our DFT code, r²SCAN DFPT Γ-point phonons, permittivity and Born charges with their ground state (16 atoms, 24 k-points, further k-points of its own for the field's response): 1.7 min on 16 vCPUs (AMD EPYC).", "pydefect, finite-size charge corrections, 29 runs: 2 to 3 s each on 4 vCPUs (AMD EPYC), summing to 69 s.", "Its runs, timed or not, include those on the perfect crystal, and the semilocal search for the defect's structures."]}}